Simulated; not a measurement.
{"formula": "HfNb2Te2", "space_group": "I4/mmm", "property": "optical response and colour of a metal", "method": {"name": "r²SCAN+rVV10", "program": "dft", "known_error": "In our tests on 21 metals, its reflectance near 633 nm missed the measured one by 4 percentage points in the median, but by 19 to 28 in copper, TiN and AuAl₂, and in an earlier test by 38 in VN."}, "notes": ["The spectrum is that of independent particles, without local fields or spin–orbit coupling. The free electrons' damping isn't calculated, but taken as 0.1 eV. The transitions between bands are smeared by 0.1 eV, and their lifetimes, which would smooth peaks and dips, are left out.", "A reflectance is a flat surface's at normal incidence, and the colour is that of its mirror reflection in daylight. They and ε are means over polarisations. The film is free-standing and has that mean ε, and the sunlight is AM1.5G. The sphere is far smaller than the wavelength, and a value for a range is a mean over photon energy. The dip is the lowest clear local minimum from 390 to 750 nm, and its place is only rough.", "Local fields would change ε most for light polarised perpendicular to its layers.", "The lowest plasmon is taken as the first energy at which ε₁ rises through zero with an ε₂ under 2, or under 5 if that zero is sharp. The strongest peak of energy loss can lie far higher. Over 8 eV ε₁ often grazes zero, so the plasmon can be many eV wide, and another zero could have counted. Its energy hasn't been tested against measurement."], "structure": {"cell": {"a": 3.54, "c": 18.328}, "sites": [["Hf", "2a", 0, 0, 0], ["Nb", "4e", 0, 0, 0.4104], ["Te", "4e", 0, 0, 0.1647]], "relaxed_in": "r²SCAN+rVV10", "starting_structure": "a calculated one from the Open Quantum Materials Database"}, "values": {"unscreened_plasma_energy_of_free_electrons_eV": 3.55, "least_unscreened_plasma_energy_over_polarisations_eV": 1.64, "polarisation_of_plasmon_and_onset": "across c", "lowest_plasmon_eV": 19.15, "interband_onset_eV": null, "reflectance_percent": {"450 nm": 47, "550 nm": 45, "633 nm": 41, "650 nm": 41}, "permittivity_at_633_nm": {"ε1": 10, "ε2": 14}, "dip_in_reflectance": {"wavelength_nm": 720, "reflectance_percent": 37}, "interband_ε2": {"0.5 eV": 35, "0.75 eV": 22, "1 eV": 19, "1.25 eV": 16, "1.5 eV": 15, "2 eV": 14, "3 eV": 13, "5 eV": 12}, "colour_CIELAB": {"L*": 73, "a*": -4, "b*": -2, "C*": 4}, "sunlight_absorbed_by_an_opaque_piece_percent": 52, "daylight_through_a_10_nm_film_percent": 26, "width_of_hyperbolic_range_eV": 0.0, "absorption_of_a_small_sphere_in_water_um2_per_um3": {"400 to 700 nm": 12, "700 to 1350 nm": 7.3}, "mean_interband_ε2_from_800_to_2500_nm": 20}, "ground_state": {"method": "r²SCAN+rVV10", "program": "dft", "energy_above_hull_meV_per_atom": 131, "magnetic_order": "none"}, "notes_on_the_results": {"notes": ["The free electrons' plasma energy is 3.55 eV (4.2 across c and 1.6 along c). The plasmon is given for light polarised across c, where the crystal conducts best. That polarisation's ε₁ first rises through zero at 1.26 eV, but with an ε₂ of 16 that is too damped to count as a plasmon. The lowest zero that is sharp, or has little loss, is the plasmon at 19.15 eV.", "Up to 8 eV, the mean ε₂ of the transitions between bands has a local peak of 19 at 2.4 eV. For light polarised across c, the ε₂ of the transitions between bands is already over 1 at 0.3 eV, the lowest energy that is looked at, so no onset is given. A clear window, in which it stays under 1 just above the plasmon, is looked for only where the plasmon lies under 5 eV.", "At 633 nm, by axis, ε is 12 + 16i across c and 7.7 + 8.3i along c. Depending on the polarisation, it reflects 45% across c and 33% along c, a contrast of 12 points.", "Between 0.5 and 5 eV, a small sphere of it in water absorbs with its most prominent peak at 1.64 eV, where its cross-section for each volume is 10 μm² per μm³ and ε is 2.6 + 10i for the polarisation that absorbs most. By 5 eV that cross-section has risen further, to 41. The sphere's plasmon needs ε₁ near −3.5 and a small ε₂.", "From 0.3 eV, the lowest energy that is looked at, to 1.26 eV, ε₁ is negative for one polarisation and positive for another, and that is the widest of several such stretches. But to count as hyperbolic it has to be larger in size than ε₂ in both, and no such range is 0.05 eV wide. Within that stretch it comes nearest at 0.76 eV, where ε is −15 + 27i across c and 10 + 22i along c."]}, "run_times": {"this_property": ["r²SCAN+rVV10 single point with independent-particle optics (5 atoms, 576 k-points, 91 bands, k·p interpolation between the k-points): 36 s on 4 vCPUs (AMD EPYC)."]}}